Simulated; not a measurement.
{"formula": "RbCeBeSe3", "space_group": "P2_1/m", "property": "orbital make-up of the electronic states", "method": {"name": "r²SCAN+rVV10, with Löwdin's projections of the states", "program": "our DFT code", "known_error": "In our tests on 61 crystals, our DFT code and VASP agreed within 0.05 eV on a centre and 1 point on a share nine times in ten, but another choice of orbitals often changes a share by 10 to 60% of itself, and typically moves a centre by 0.1 eV, or by 0.3 for an early metal's d and 0.7 for a metal's p."}, "notes": ["Our DFT code projects the states on free atoms' orbitals, made orthogonal by Löwdin's method, and our own script averages over energy, so counts and shares are approximate.", "A shell's centre is the mean energy of the middle 80% of its filled states, over all its element's atoms, and its marks are the means around their 10% and 90% points. Its count includes its share of the bonds, so a formally empty shell has one too.", "Energies are from the valence-band top, and states are counted down to −12 eV, or −17 for Rb 4p, Ce 5d and Se 4p. A shell may have gaps between its marks, so its centre is a mean and needn't be a level. Weight in a distant band can pull a mark far out, and the centre too.", "The shares of the highest filled and the lowest empty state are means over any states that are degenerate with them. Those within 0.3 eV can differ, since a flatter band nearby can outweigh that state.", "The rest of the states lies in shells that aren't named, such as most elements' outer s, or in no orbital, as between the atoms. Most metals' empty p shells aren't projected on, so their neighbours' counts and shares take in part of that weight.", "The d shell of Ce is wide enough to take in part of the neighbours' states, so its weight in the filled states can be too high.", "These states are calculated without spin–orbit coupling, which would split Ce 4f, Rb 4p and Se 4p.", "The remaining notes are on the crystal's structure and ground state.", "r²SCAN leaves the 4f electron of trivalent Ce at the Fermi level, which can make an insulator a metal. A partly filled 4f shell has several states in r²SCAN, and a calculation can end in one that is up to 0.1 eV per atom above the lowest.", "r²SCAN+rVV10 can choose the wrong magnetic order, or give one to a crystal that really has none."], "caution": "The crystal's structure or ground state is in some doubt; see the notes after the results.", "structure": {"cell": {"a": 9.576, "b": 4.145, "c": 9.475, "beta": 106.49}, "sites": [["Rb", "2e", 0.195, 0.25, 0.2328], ["Ce", "2e", 0.6678, 0.25, 0.1549], ["Be", "2e", 0.0733, 0.25, 0.6066], ["Se", "2e", 0.1115, 0.25, 0.8449], ["Se", "2e", 0.5447, 0.25, 0.8323], ["Se", "2e", 0.8391, 0.25, 0.4762]], "relaxed_in": "r²SCAN+rVV10", "starting_structure": "a calculated one from the Alexandria database"}, "values": {"filled_shells": {"Rb 4p": {"electrons_per_atom": 6.0, "centre_eV": -11.74, "lower_mark_eV": -12.0, "upper_mark_eV": -11.6}, "Ce 5d": {"electrons_per_atom": 1.7, "centre_eV": null, "lower_mark_eV": null, "upper_mark_eV": -2.4}, "Ce 4f": {"electrons_per_atom": 1.2, "centre_eV": -0.3, "lower_mark_eV": -2.2, "upper_mark_eV": 0.0}, "Se 4p": {"electrons_per_atom": 4.7, "centre_eV": -3.03, "lower_mark_eV": -5.0, "upper_mark_eV": -2.0}}, "shares_within_0.3_eV_of_the_valence_band_top_percent": {"Ce 4f": 99}, "shares_within_0.3_eV_of_the_conduction_band_bottom_percent": {"Ce 4f": 89, "Ce 5d": 6, "Se 4p": 2, "the rest": 3}, "shares_of_the_highest_filled_state_percent": {"Ce 4f": 100}, "shares_of_the_lowest_empty_state_percent": {"Ce 4f": 82, "Ce 5d": 14, "Se 4p": 1, "the rest": 2}, "other_spins_edge_below_the_valence_band_top_eV": 1.54, "other_spins_edge_above_the_conduction_band_bottom_eV": 0.19, "top_and_bottom_have_opposite_spins": false}, "ground_state": {"method": "r²SCAN+rVV10", "program": "our DFT code", "energy_above_hull_meV_per_atom": 82, "magnetic_order": "ferromagnetic", "kind_of_order_is_decided_in_this_method": false}, "notes_on_the_results": {"notes": ["Part of Ce 5d lies far down, among the s bands, which pull its lower mark down to −11.8 eV, and can pull its centre too, which comes out at −3.96 eV, so neither is given as a value.", "The highest energy at which Rb 4p holds most of the states is −11.50 eV, and the next band begins 5.45 eV above that.", "The remaining notes are on the crystal's structure and ground state.", "The magnetic order is undecided, since the lowest states are too close to rank with confidence.", "Beside the open 4f shell of trivalent Ce, the gap in r²SCAN+rVV10 usually opens at the 4f levels, and one of this size was typically a third of HSE06's in our tests."]}, "run_times": {"this_property": ["Our DFT code, r²SCAN+rVV10 single point with density of states, 2 runs (12 atoms, 504-point k-mesh for the density of states, spin-polarised): 3.5 min (250 k-points) and 4.5 min (112 k-points) on 16 vCPUs (Intel Xeon)."]}}